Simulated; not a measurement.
{"formula": "MgSb2F8", "space_group": "C2/m", "property": "relaxed structure and formation energy", "method": {"name": "r²SCAN+rVV10", "program": "dft", "known_error": "On crystals of molecules or chains in our tests, it missed measured formation enthalpies by 0.07 eV per atom and volumes by 3% on average; but in 131 F-rich crystals, r²SCAN+rVV10, mostly without a U, made every volume smaller than the measured one, by 6% on average. Its competing phases and elements may have used any of our builds. Put on one zero, their energies agreed within 0.13 meV per atom in nine of ten, but about one magnetic run in fifty ended in another state."}, "notes": ["A learned potential took the relaxation's first steps, and DFT finished it. No distortion of lower symmetry was looked for, except any that an order of spins or orbitals brings, so the crystal may be unstable against one.", "The values with spin–orbit coupling rest on a further run, with no atom moved. All the others leave it out.", "The hull is built from a list of measured and predicted phases of these elements, in the same method. Most of those were relaxed by a learned potential and then loosely by DFT, which in a few left the potential's cell as it was.", "A label such as F1 counts that element's sites, in the structure's order.", "The formation energy is relative to hcp Mg, rhombohedral Sb and F₂ molecules.", "Our list of phases has no other structure of this formula, so none was compared.", "The gap of a halide in r²SCAN+rVV10 is typically 25 to 35% too narrow, by our tests."], "values": {"formation_energy_eV_per_atom": -2.792, "energy_above_hull_meV_per_atom": 90, "cohesive_energy_eV_per_atom": 4.11, "band_gap_eV": 4.46, "gap_is_direct": true, "least_direct_gap_eV": 4.46, "density_g_per_cm3": 4.36, "volume_Å3_per_atom": 14.52, "magnetic_order": "none", "formation_energy_with_spin_orbit_eV_per_atom": -2.783, "band_gap_with_spin_orbit_eV": 4.4, "least_direct_gap_with_spin_orbit_eV": 4.4, "dimensions_of_bonding": 1, "is_polar": false, "nearest_neighbours_Å": {"Mg–F": 1.9, "Sb–F": 2.03}, "neighbours": {"Mg": "6 F (2 at 1.90 and 4 at 2.06 Å) [MgF₆ octahedron, angles 75 to 105°]", "Sb": "7 F (4 at 2.03 to 2.11 and 3 at 2.56 to 2.84 Å) [1 more F at 2.94 Å]", "F1": "1 Mg at 1.90 Å and 1 Sb at 2.11 Å", "F2": "2 Sb at 2.03 and 2.84 Å (114° apart)", "F3": "1 Mg at 2.06 Å and 2 Sb at 2.09 and 2.56 Å"}, "shortest_distances_of_other_pairs_Å": {"Mg–Sb": 3.29, "Sb–Sb": 3.89}, "lowest_mixture_of_other_formulas": [{"formula": "SbF3", "space_group": "Ama2", "share_of_atoms": 0.727, "formation_energy_eV_per_atom": -2.51, "structure_is_from": "the Materials Project"}, {"formula": "MgF2", "space_group": "P4_2/mnm", "share_of_atoms": 0.273, "formation_energy_eV_per_atom": -3.872, "structure_is_from": "the Materials Project"}], "energy_above_that_mixture_meV_per_atom": 90}, "structure": {"cell": {"a": 9.532, "b": 7.482, "c": 4.726, "beta": 108.58}, "sites": [["Mg", "2a", 0, 0, 0], ["Sb", "4i", 0.3019, 0, 0.5841], ["F", "4i", 0.1209, 0, 0.7491], ["F", "4i", 0.3842, 0, 0.2379], ["F", "8j", 0.1495, 0.1682, 0.2886]], "relaxed_in": "r²SCAN+rVV10", "before_relaxation": {"source": "a calculated one from the Alexandria database", "space_group": "C2/m", "cell": {"a": 9.602, "b": 7.565, "c": 4.83, "beta": 107.37}, "sites": [["Mg", "2a", 0, 0, 0], ["Sb", "4i", 0.3017, 0, 0.5722], ["F", "4i", 0.1231, 0, 0.7511], ["F", "4i", 0.3923, 0, 0.2353], ["F", "8j", 0.1504, 0.1695, 0.2848]]}}, "notes_on_the_results": {"notes": ["Through its 6 F, Mg shares edges with 2 Sb, and corners with 6 Sb. Through its 7 F, Sb shares edges with 1 Mg and 3 Sb, and corners with 3 Mg.", "The strongest bonds, judged by their lengths, form chains, and the shortest contact between those is Sb–F at 2.56 Å.", "No moments survive from a start with parallel spins.", "The band gap is direct, at a point near k = (0, 0.29, 0.5). Here k is in the reciprocal axes of the conventional cell."]}, "run_times": {"relaxation_and_ground_state": ["The learned potential PET-MAD, first guess at the structure, which DFT may not use (11 atoms): 9 s on 4 vCPUs (Intel Xeon).", "r²SCAN+rVV10 single point, 2 runs (11 atoms): 6 s (36 k-points) and 11 s (60 k-points, spin-polarised) on 4 vCPUs (AMD EPYC).", "r²SCAN+rVV10 relaxation, 2 runs (11 atoms): 8 s (60 k-points, 9 steps) and 9 s (252 k-points, 2 steps) on 16 vCPUs (AMD EPYC).", "r²SCAN+rVV10 single point with band energies (11 atoms, 60 k-points, bands at 119 k-points): 8 s on 16 vCPUs (AMD EPYC).", "r²SCAN+rVV10 single point with band energies, 2 runs (11 atoms, 60 k-points): 8 s (bands at 31 k-points) and 9 s (bands at 45 k-points) on 4 vCPUs (AMD EPYC).", "r²SCAN+rVV10+SOC single point with band energies (11 atoms, 36 k-points, bands at 12 k-points): 6 s on 16 vCPUs (AMD EPYC).", "Together these used 11 vCPU-minutes."]}}